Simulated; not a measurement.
{"title": "Be dissolved in ZrSi₂", "series": ["Be in silicides, between the sites", "Be in silicides, on a metal's site", "Be in silicides, on a non-metal's site", "Guests in ZrSi₂, between the sites", "Guests in ZrSi₂, on the Si site", "Guests in ZrSi₂, on the Zr site"], "method": "Plane-wave PAW DFT in our DFT code, in a neutral periodic cell of the ideal crystal, of fixed size, at 0 K, with no zero-point energy or spin–orbit coupling. The learned potential PET-MAD-S 1.6 proposed starting structures, and gives none of the values. r²SCAN relaxed them with quicker settings: a 2×2×2 k-mesh, a smearing of 0.2 eV, coarser grids, larger cores for a host's late metals, and plane waves that fade out around 390 eV. r²SCAN's energies are single points at those structures, on a 5×5×5 mesh (interpolated from a coarser one) with that cutoff at 390 eV and a search for lower electronic and magnetic states, and are extrapolated from a smearing of 0.1 eV to none. PBEsol, RPBE and optB86b-vdW gave single points on the coarse mesh, with spin only where r²SCAN has moments and with those structures stretched to each one's own lattice, and take r²SCAN's correction for the mesh.", "definitions": "A solution energy is that of putting one guest atom in the crystal, and is positive where that costs energy. The guest comes from hexagonal close-packed Be. A removed host atom goes to a reservoir at either of two limits. Each is where the host meets that pure element (hexagonal close-packed Zr; diamond-cubic Si) or, if that comes first, where the other element's vacancies cost nothing. Each method has its own limits, which are named as in r²SCAN. These are outer bounds, which ignore antisites, the host's other compounds and any that the guest would form. A relaxation volume is by how much the defect would swell the crystal at a fixed shape (which the bulk modulus also assumes), from the cell's pressure. The strain energy is roughly what that swelling would take off the solution energy, and hasn't been taken off. A route's highest saddle includes the making of any vacancy, and so is its activation energy in equilibrium, along its easiest direction. Routes and sites that aren't listed aren't compared, and may be lower.", "known_errors": "These solution energies haven't been checked against measurements. Interstitials' barriers in compounds haven't been checked against measurements. In compounds, activation energies were on average 51% off the measured ones, and 9 of 10 were too high. That misses our mark for the values. In tests, a final mesh 1.6 times as dense moved 9 solution energies by 0.03 eV on average (0.9% of their size, and 0.06 eV at most). Cells of twice the size moved 15 solution energies by 0.05 eV on average (1.4% of their size, and 0.19 eV at most). VASP in our DFT code's place moved 9 solution energies by 0.01 eV on average (0.3% of their size, and 0.03 eV at most).", "host": {"name": "ZrSi₂", "structure": "ZrSi₂ type (C49)", "space_group": "Cmcm (63)", "r²SCAN lattice constants, Å": [3.688, 14.868, 3.666], "r²SCAN bulk modulus, GPa": 133, "supercell": "120 sites, at least 13.93 Å from their images", "formation energy, eV per atom": {"r²SCAN": -0.66, "PBEsol": -0.76, "RPBE": -0.63, "optB86b-vdW": -0.67}, "r²SCAN mean Bader charges, e": {"Zr": 1.44, "Si": -0.72}, "r²SCAN chemical potentials, in eV from the pure elements'": {"Zr-rich (where Si vacancies cost nothing)": {"Zr": -0.4, "Si": -0.79}, "Si-rich": {"Zr": -1.99, "Si": 0.0}}}, "sites": {"on the Zr site": {"solution energy, eV": {"against pure Zr": {"r²SCAN": 4.33, "PBEsol": 4.33, "RPBE": 4.02, "optB86b-vdW": 4.16}, "Zr-rich (where Si vacancies cost nothing)": {"r²SCAN": 3.92, "PBEsol": 4.33, "RPBE": 3.8, "optB86b-vdW": 4.16}, "Si-rich": {"r²SCAN": 2.34, "PBEsol": 2.05, "RPBE": 2.14, "optB86b-vdW": 2.15}}, "agreement": "r²SCAN, PBEsol, RPBE and optB86b-vdW put its value against pure Zr from 4.02 to 4.33 eV, a spread of 7% of r²SCAN's value.", "in r²SCAN": {"guest's nearest atoms' distances, Å": {"Si": [2.27, 2.28, 2.29, 2.31, 2.93, 2.94]}, "guest's Bader charge, e": 1.53, "guest's Bader volume, Å³": 3.4, "guest's moment, μB": 0.0, "relaxation volume, Å³": -2.8, "those distances in the perfect crystal, Å": {"Si": [2.72, 2.72, 2.72, 2.72, 2.82, 2.82, 2.82, 2.82, 2.98, 2.98]}, "guest's distance from the site, Å": 0.83, "largest move of a host atom, Å": 0.12, "strain energy of the fixed cell, eV": 0.0, "atoms around the guest (x y z from it, Å)": "Si 0.01 -1.36 1.82; Si -1.85 -1.33 -0.05; Si 1.86 -1.33 -0.05; Si 0.01 -1.33 -1.89; Si -1.74 1.61 1.73; Si 1.76 1.61 1.73; Si -1.74 1.61 -1.83; Si 1.76 1.61 -1.83"}}, "on the Si site": {"solution energy, eV": {"against pure Si": {"r²SCAN": -0.05, "PBEsol": 0.21, "RPBE": 0.0, "optB86b-vdW": 0.08}, "Zr-rich (where Si vacancies cost nothing)": {"r²SCAN": -0.84, "PBEsol": -0.93, "RPBE": -0.83, "optB86b-vdW": -0.93}, "Si-rich": {"r²SCAN": -0.05, "PBEsol": 0.21, "RPBE": 0.0, "optB86b-vdW": 0.08}}, "agreement": "r²SCAN, PBEsol, RPBE and optB86b-vdW put its value against pure Si from -0.05 to 0.21 eV, a spread of 520% of r²SCAN's value, and differ on its sign.", "in r²SCAN": {"guest's nearest atoms' distances, Å": {"Si": [2.2, 2.2], "Zr": [2.75, 2.75, 2.75, 2.75]}, "guest's Bader charge, e": 0.79, "guest's Bader volume, Å³": 7.0, "guest's moment, μB": 0.0, "relaxation volume, Å³": -3.9, "those distances in the perfect crystal, Å": {"Si": [2.39, 2.39], "Zr": [2.72, 2.72, 2.72, 2.72, 2.98, 2.98]}, "guest's distance from the site, Å": 0.11, "largest move of a host atom, Å": 0.14, "strain energy of the fixed cell, eV": 0.0, "atoms around the guest (x y z from it, Å)": "Si 0.00 1.30 -1.77; Si 0.00 1.30 1.78; Zr -1.84 -0.91 -1.84; Zr -1.84 -0.91 1.84; Zr 1.84 -0.91 -1.83; Zr 1.84 -0.91 1.84; Zr -1.84 2.23 0.00; Zr 1.85 2.23 0.00", "each Wyckoff site's energy over the lowest, with the quicker settings, eV": [["4c", 0.0], ["4c", 0.53]]}}, "added, as an interstitial": {"solution energy, eV": {"r²SCAN": 0.9, "PBEsol": 0.91, "RPBE": 0.88, "optB86b-vdW": 0.93}, "agreement": "r²SCAN, PBEsol, RPBE and optB86b-vdW put it from 0.88 to 0.93 eV, a spread of 6% of r²SCAN's value.", "in r²SCAN": {"form": "The guest lies off the sites, 2.0 Å from the nearest.", "guest's nearest atoms' distances, Å": {"Si": [2.2, 2.23, 2.23, 2.24, 2.24], "Zr": [2.83, 2.83, 2.83, 2.83]}, "guest's Bader charge, e": 1.47, "guest's Bader volume, Å³": 2.3, "guest's moment, μB": 0.0, "relaxation volume, Å³": 6.7, "atoms around the guest (x y z from it, Å)": "Si 0.00 -2.20 0.00; Si 0.00 0.99 -2.00; Si 0.00 0.99 2.00; Si 2.00 1.00 0.00; Si -2.00 1.00 0.00; Zr 1.82 -1.18 1.82; Zr -1.82 -1.18 1.82; Zr 1.82 -1.18 -1.82; Zr -1.83 -1.18 -1.82; Zr 0.00 3.04 0.00", "strain energy of the fixed cell, eV": 0.01}}}, "compared": {"Zr-rich (where Si vacancies cost nothing)": {"lowest of these sites": {"r²SCAN": "Si site", "PBEsol": "Si site", "RPBE": "Si site", "optB86b-vdW": "Si site"}, "each route's highest saddle over the guest on its lowest site, eV": {"as an interstitial": {"r²SCAN": 3.99, "PBEsol": 4.07, "RPBE": 3.83, "optB86b-vdW": 4.08}, "by Si vacancies": {"r²SCAN": 1.62, "PBEsol": 1.56, "RPBE": 1.46, "optB86b-vdW": 1.51}}, "lowest of these routes": {"r²SCAN": "by Si vacancies", "PBEsol": "by Si vacancies", "RPBE": "by Si vacancies", "optB86b-vdW": "by Si vacancies"}}, "Si-rich": {"lowest of these sites": {"r²SCAN": "Si site", "PBEsol": "Si site", "RPBE": "Si site", "optB86b-vdW": "Si site"}, "each route's highest saddle over the guest on its lowest site, eV": {"as an interstitial": {"r²SCAN": 3.19, "PBEsol": 2.93, "RPBE": 3.0, "optB86b-vdW": 3.08}, "by Si vacancies": {"r²SCAN": 2.41, "PBEsol": 2.7, "RPBE": 2.29, "optB86b-vdW": 2.51}}, "lowest of these routes": {"r²SCAN": "by Si vacancies", "PBEsol": "by Si vacancies", "RPBE": "by Si vacancies", "optB86b-vdW": "by Si vacancies"}}}, "run_times": ["r²SCAN relaxation of the perfect supercell, in our DFT code (120 atoms): 83 s on 16 vCPUs (AMD EPYC).", "r²SCAN single points at the full cutoff, on the fine mesh with a search for lower electronic states, and on the coarse mesh, in our DFT code, 7 runs (120 to 121 atoms): 26 to 35 s each on one H100.", "single points in PBEsol, RPBE, optB86b-vdW, in our DFT code, 4 runs (120 to 121 atoms): 9 to 20 s each on one H100.", "relaxations of a reference crystal or molecule in each functional, in our DFT code, 8 runs (2 to 8 atoms): 5 to 55 s each on 8 vCPUs (AMD EPYC).", "a search for single sites' forms with the learned potential PET-MAD-S 1.6, which only proposes structures, 2 runs (120 atoms): 109 to 165 s each on 4 vCPUs (AMD EPYC).", "r²SCAN relaxations of one site, in our DFT code, 2 runs (120 atoms): 98 to 144 s each on 8 vCPUs (AMD EPYC 9755).", "a search for forms and paths with the learned potential PET-MAD-S 1.6, which only proposes structures (121 atoms): 1,114 s on 8 vCPUs (Intel Xeon).", "a stretch of the search for the lowest path, which is many r²SCAN relaxations and elastic bands, in our DFT code (121 atoms): 114 s on one H100."]}